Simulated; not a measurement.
{"subject": "diamond with In on 3.12% of the C sites (5.5×10²¹ cm⁻³)", "series": ["Dopants on 3.12% of the C sites of diamond (5.5×10²¹ cm⁻³)", "In in diamond"], "host": {"name": "diamond", "space_group": "Fd-3m", "conventional_vectors_ang": {"a": [3.56, 0.0, 0.0], "b": [0.0, 3.56, 0.0], "c": [0.0, 0.0, 3.56]}, "about": "Its lattice was relaxed beforehand in our DFT code, with r²SCAN.", "conduction_edge_at": "0.73 of the way from Γ to X", "valence_edge_at": "Γ"}, "cell": {"about": "One neutral dopant in a periodic cell with the undoped lattice, so the dopants form an ordered array, all of them substitutional, with no pairs, clusters or compensating defects. It doesn't show whether so much can be dissolved, or how much of it would be active in a real sample. In particular, one neutral dopant can't form a negative DX centre by taking another's electron.", "formula": "C31In", "nearest_dopants_apart_ang": 6.2, "vectors_ang": [[-3.56, 3.56, 3.56], [3.56, -3.56, 3.56], [3.56, 3.56, -3.56]]}, "structure": {"method": "r²SCAN in VASP 6.6.1 (our patched build), on a k-mesh of 4×4×4, shifted off Γ, with our own optimiser. PBEsol first relaxed 6 starts with no symmetry in a cell of 64 atoms: the dopant on its site, with its neighbours moved out or in, with a bond broken in either of two ways, and shaken. r²SCAN then relaxed the lowest few there, each with the symmetry that it nearly had, and the best once more with no symmetry and a bond stretched. The lowest, and up to three others that might be lower at this concentration, were then relaxed in this cell. A form with less symmetry is taken only if it's lower by about 0.03 eV. In r²SCAN, a dopant whose valence differs from the replaced atom's began with a moment, and unless one is given lost it, or was lower without it. A hybrid's own relaxation, which wasn't run, might trap a carrier that this leaves free.", "site": "C site, beside 4 C", "point_group": "-43m", "keeps_the_site's_symmetry": true, "dopant's_move_ang": 0.0, "bonds_ang": ["C 1.898", "C 1.898", "C 1.898", "C 1.898"], "the_replaced_atom's_bonds_ang": ["C 1.541", "C 1.541", "C 1.541", "C 1.541"], "atoms_near_the_dopant_ang": ["In 0.000 0.000 0.000", "C -1.096 -1.096 -1.096", "C 1.096 1.096 -1.096", "C 1.096 -1.096 1.096", "C -1.096 1.096 1.096", "C 0.033 -1.821 1.821", "C 0.033 1.821 -1.821", "C -1.821 0.033 1.821", "C 1.821 1.821 -0.033", "C 1.821 -0.033 1.821", "C -1.821 1.821 0.033", "C -0.033 1.821 1.821", "C -0.033 -1.821 -1.821", "C 1.821 0.033 -1.821", "C 1.821 -1.821 0.033", "C -1.821 -0.033 -1.821", "C -1.821 -1.821 -0.033", "C -0.858 -2.680 0.858", "C 2.680 -0.858 -0.858", "C -0.858 0.858 -2.680", "C -2.680 -0.858 0.858", "C -2.680 0.858 -0.858", "C -0.858 2.680 -0.858", "C -0.858 -0.858 2.680", "C 2.680 0.858 0.858", "C 0.858 -0.858 -2.680", "C 0.858 -2.680 -0.858", "C 0.858 2.680 0.858", "C 0.858 0.858 2.680"]}, "lattice_strain": {"method": "r²SCAN in VASP 6.6.1 (our patched build): the doped cell's stress, less the undoped cell's and corrected for the plane waves' cutoff and the forces left on its atoms, over the host's stiffness. This is the strain that would free the cell, to first order, averaged over the dopant's orientations. It includes the free carriers' own effect. The bands below are at the undoped lattice, and the gap's further change is the undoped host's under this strain, in r²SCAN.", "known_error": "Against measured lattices, for 17 dopants in Si, Ge, diamond, GaAs, GaSb and two oxides, the median error in the strain over the dopants' density was 0.25 Å³, or 9%, with every sign right, which passed our check. In those oxides, Nb's in SrTiO₃ was 1% too large, and Sn's in In₂O₃ 37% too small. It has no layered host.", "mean_linear_strain_percent": 3.086, "linear_strain_over_the_dopants'_density_ang3": 5.57, "gap's_further_change_eV": -0.213}, "bands": {"method": "Each method is a self-consistent run in VASP 6.6.1 (our patched build) on the structure above, with a Gaussian smearing of 0.08 eV and no spin–orbit coupling. Our own script unfolds its orbitals by projecting them on the host's Bloch states. A doped cell's band edge is where most of the weight of the host's edge state has gone, so the dopant's own states may lie in the gap beyond it. Where the dopant splits degenerate states, an edge or valley is the mean of those that fold onto one k-point of the cell. Changes are from the same cell with no dopant, and an edge's own shift is against the mean potential at the cores of the host's atoms beyond the dopant's neighbours. A share on an atom is that of the weight within all the atoms' spheres. Carriers count as free where over half of their orbital (or 35%, if that gives a whole number of them) lies on the host's few states nearest the edge, or nearly all on its nearest dozen, and the edge itself holds some. Two filled orbitals that share one such state evenly count as one. The plane waves reach 430 eV, with the PAW files C_GW and In_d_GW. Levels are from the doped cell's valence edge, and their ranges are over the k-points that were run. The dopant's own are the states with over a quarter of their weight on it, within the energies that were looked at. For these levels, an edge that isn't well defined is taken as the undoped cell's, aligned by the potential at the cores, or, in a cell with no free carriers or partly filled band, as its lowest empty level, if that is higher.", "known_error": "Which of a dopant's carriers are bound, and its own levels, weren't checked against measurements, and one dopant in a cell can't be a mixture of charge states. Mo on 6.25% of In₂O₃'s In sites has no free electrons here in HSE06, though measured Mo-doped films have 2 to 5×10²⁰ cm⁻³. In our tests on F in ZnO and Al in Si, a cutoff of 620 eV with finer grids moved the meta-GGAs' change of gap, Fermi level and mass by at most 1%. For Al in 54 atoms of Si, a finer k-mesh moved HSE06's by 3%, 1% and under 1%. The array's shape matters. For 147 dopants in two shapes of cell, scaled to one concentration, r²SCAN's change of gap differed by a median of 0.012 eV (28% of it), and for one in ten by over 0.04 eV, or more than its own size.", "HSE06, a screened hybrid": {"k_mesh": "3×3×3, through Γ", "spin": "It was started with a moment, and lost it.", "outcome": "The dopant mixes so strongly with the host's valence band that its holes are neither clearly free nor clearly bound, so they are given no number, Fermi level or mass.", "undoped_gap_eV": 5.296, "conduction_edge": {"shift_eV": 0.189, "weight_kept_percent": 77, "on_the_dopant_percent": 6.7}, "valence_edge": {"note": "It isn't well defined, since the dopant spreads its weight over levels that lie well apart.", "split_between": [{"shift_eV": -1.25, "weight_percent": 49}, {"shift_eV": 1.664, "weight_percent": 40}]}, "impurity_bands_in_the_gap": [{"range_at_its_few_k_points_eV": [0.06, 1.66], "on_the_dopant_percent": 27, "on_its_neighbours_percent": 38, "can_hold_electrons": 2}, {"range_at_its_few_k_points_eV": [0.38, 1.66], "on_the_dopant_percent": 27, "on_its_neighbours_percent": 37, "can_hold_electrons": 2}, {"range_at_its_few_k_points_eV": [0.52, 1.66], "on_the_dopant_percent": 25, "on_its_neighbours_percent": 36, "can_hold_electrons": 2}], "dopant's_own_levels": [{"shell": "p", "range_at_its_few_k_points_eV": [0.52, 0.71], "on_the_dopant_percent": 27}], "energies_looked_at_eV": [-1.2, 9.0], "notes": ["Its k-mesh is too coarse to give a wide band's mean level or filling, and may part one such band into several entries."]}, "r²SCAN, a meta-GGA": {"k_mesh": "6×6×6, shifted off Γ", "spin": "It was started with a moment, and lost it.", "outcome": "The dopant mixes so strongly with the host's valence band that its holes are neither clearly free nor clearly bound, so they are given no number, Fermi level or mass.", "undoped_gap_eV": 4.331, "conduction_edge": {"shift_eV": 0.183, "weight_kept_percent": 75, "on_the_dopant_percent": 6.0, "split_between": [{"shift_eV": 0.183, "weight_percent": 75}, {"shift_eV": 1.157, "weight_percent": 9}]}, "valence_edge": {"note": "It isn't well defined, since the dopant spreads its weight over levels that lie well apart.", "split_between": [{"shift_eV": -1.225, "weight_percent": 48}, {"shift_eV": 1.484, "weight_percent": 40}]}, "impurity_bands_in_the_gap": [{"mean_eV": 0.25, "range_eV": [-0.01, 1.48], "filled_percent": 97, "on_the_dopant_percent": 29, "on_its_neighbours_percent": 38, "can_hold_electrons": 2}, {"mean_eV": 0.76, "range_eV": [0.31, 1.48], "filled_percent": 76, "on_the_dopant_percent": 26, "on_its_neighbours_percent": 36, "can_hold_electrons": 4}], "dopant's_own_levels": [{"shell": "p", "lies": "in the gap", "mean_eV": 0.42, "range_eV": [0.04, 0.85], "filled_percent": 100, "on_the_dopant_percent": 28}], "energies_looked_at_eV": [-1.2, 8.0]}, "TASK, a meta-GGA made for band gaps": {"k_mesh": "6×6×6, shifted off Γ", "spin": "It was started with a moment, and lost it.", "outcome": "The dopant mixes so strongly with the host's valence band that its holes are neither clearly free nor clearly bound, so they are given no number, Fermi level or mass.", "undoped_gap_eV": 4.302, "conduction_edge": {"shift_eV": 0.207, "weight_kept_percent": 73, "on_the_dopant_percent": 5.2, "split_between": [{"shift_eV": 0.207, "weight_percent": 73}, {"shift_eV": 1.192, "weight_percent": 10}]}, "valence_edge": {"note": "It isn't well defined, since the dopant spreads its weight over levels that lie well apart.", "split_between": [{"shift_eV": -1.359, "weight_percent": 45}, {"shift_eV": 1.484, "weight_percent": 44}]}, "impurity_bands_in_the_gap": [{"mean_eV": 0.1, "range_eV": [-0.2, 1.48], "filled_percent": 97, "on_the_dopant_percent": 28, "on_its_neighbours_percent": 38, "can_hold_electrons": 2}, {"mean_eV": 0.53, "range_eV": [0.16, 1.48], "filled_percent": 94, "on_the_dopant_percent": 26, "on_its_neighbours_percent": 37, "can_hold_electrons": 2}, {"mean_eV": 0.8, "range_eV": [0.26, 1.48], "filled_percent": 59, "on_the_dopant_percent": 24, "on_its_neighbours_percent": 35, "can_hold_electrons": 2}], "dopant's_own_levels": [{"shell": "p", "lies": "in the gap", "mean_eV": 0.23, "range_eV": [-0.14, 0.73], "filled_percent": 100, "on_the_dopant_percent": 28}], "energies_looked_at_eV": [-1.4, 8.0]}, "LAK, a meta-GGA made for gaps and bonding": {"k_mesh": "6×6×6, shifted off Γ", "spin": "It was started with a moment, and lost it.", "outcome": "The dopant mixes so strongly with the host's valence band that its holes are neither clearly free nor clearly bound, so they are given no number, Fermi level or mass.", "undoped_gap_eV": 4.751, "conduction_edge": {"shift_eV": 0.166, "weight_kept_percent": 73, "on_the_dopant_percent": 5.5, "split_between": [{"shift_eV": 0.166, "weight_percent": 73}, {"shift_eV": 1.094, "weight_percent": 11}]}, "valence_edge": {"note": "It isn't well defined, since the dopant spreads its weight over levels that lie well apart.", "split_between": [{"shift_eV": -1.219, "weight_percent": 50}, {"shift_eV": 1.598, "weight_percent": 39}]}, "impurity_bands_in_the_gap": [{"mean_eV": 0.38, "range_eV": [0.12, 1.6], "filled_percent": 97, "on_the_dopant_percent": 29, "on_its_neighbours_percent": 39, "can_hold_electrons": 2}, {"mean_eV": 0.89, "range_eV": [0.45, 1.6], "filled_percent": 76, "on_the_dopant_percent": 26, "on_its_neighbours_percent": 37, "can_hold_electrons": 4}], "dopant's_own_levels": [{"shell": "p", "lies": "in the gap", "mean_eV": 0.56, "range_eV": [0.17, 0.96], "filled_percent": 100, "on_the_dopant_percent": 28}], "energies_looked_at_eV": [-1.2, 8.4]}}, "run_times": ["PBEsol relaxation of a doped cell in VASP, 6 runs (64 atoms): 163 to 423 s each on 8 vCPUs (AMD EPYC).", "r²SCAN relaxation of a doped cell in VASP, 2 runs (32 to 64 atoms): 360 to 394 s each on 8 vCPUs (AMD EPYC).", "r²SCAN relaxation of a doped cell in VASP (64 atoms): 1,600 s on 32 vCPUs (AMD EPYC).", "r²SCAN stress of the doped cell in VASP (32 atoms): 432 s on 8 vCPUs (AMD EPYC).", "r²SCAN stress of the undoped cell in VASP (32 atoms): 133 s on 8 vCPUs (AMD EPYC).", "r²SCAN bands of the doped cell in VASP (32 atoms): 424 s on 8 vCPUs (Intel Xeon).", "r²SCAN bands of the undoped cell in VASP (32 atoms): 124 s on 8 vCPUs (AMD EPYC).", "TASK bands of the doped cell in VASP (32 atoms): 396 s on 8 vCPUs (AMD EPYC).", "TASK bands of the undoped cell in VASP (32 atoms): 126 s on 8 vCPUs (AMD EPYC).", "LAK bands of the doped cell in VASP (32 atoms): 401 s on 8 vCPUs (Intel Xeon).", "LAK bands of the undoped cell in VASP (32 atoms): 132 s on 8 vCPUs (AMD EPYC).", "HSE06 bands of the doped cell in VASP (32 atoms): 869 s on 32 vCPUs (Intel Xeon).", "HSE06 bands of the undoped cell in VASP (32 atoms): 253 s on 32 vCPUs (Intel Xeon)."]}